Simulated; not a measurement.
{"formula": "AgBi2RhO6", "space_group": "R3", "property": "band gap", "method": {"name": "HSE06, without phonons or spin–orbit coupling, but for the values that name the coupling", "program": "dft"}, "notes": ["The change that spin–orbit coupling makes to the gap is from HSE06 made self-consistent with it.", "Coordinates of k are in the reciprocal axes of the conventional cell."], "values": {"band_gap_eV": 0.94, "gap_type": "direct", "valence_top_at": "zone-boundary point k = (0.5, 0, 0.5)", "conduction_bottom_at": "zone-boundary point k = (0.5, 0, 0.5)", "least_direct_gap_eV": 0.94, "band_gap_with_spin_orbit_eV": 0.86, "gap_type_with_spin_orbit": "indirect, but nearly direct", "least_direct_gap_with_spin_orbit_eV": 0.89}, "structure": {"cell": {"a": 5.596, "c": 15.588}, "sites": [["Ag", "3a", 0, 0, 0], ["Bi", "3a", 0, 0, 0.2132], ["Bi", "3a", 0, 0, 0.7342], ["Rh", "3a", 0, 0, 0.5323], ["O", "9b", 0.0389, 0.3452, 0.1304], ["O", "9b", 0.0615, 0.6874, 0.2769]], "relaxed_in": "r²SCAN", "starting_structure": "a calculated one from the Alexandria database"}, "ground_state": {"method": "r²SCAN", "program": "dft", "energy_above_hull_meV_per_atom": 61, "band_gap_eV": 0.29, "band_gap_with_spin_orbit_eV": 0.24, "magnetic_order": "none"}, "notes_on_the_results": {"notes": ["The coupling changes the ground state's gap, and its direct gaps on average, by so little that the bands are taken not to be inverted by it."], "on_the_method": {"known_error": "In our tests on 13 compounds of Ru, Rh or Os without moments, to which it gave under 2.3 eV, HSE06's gap was always wider than the measured one, by 0.35 eV on average."}}, "run_times": {"this_property": ["HSE06 single point with band energies, 2 runs (10 atoms, 100 k-points): 29 s (bands at 2 k-points) and 37 s (bands at 7 k-points) on 16 vCPUs (AMD EPYC).", "HSE06 single point (10 atoms, 100 k-points): 52 s on 16 vCPUs (AMD EPYC).", "HSE06+SOC single point with band energies, 4 runs (10 atoms, 100 k-points): from 4.9 min (bands at 3 k-points) to 6.1 min (bands at 15 k-points) on 16 vCPUs (AMD EPYC), summing to 22 min.", "Together these used 6.4 vCPU-hours."]}}